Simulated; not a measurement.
{"formula": "Tl2WO4", "space_group": "P-3m1", "property": "relaxed structure and formation energy", "method": {"name": "r²SCAN", "program": "our DFT code", "known_error": "On oxides and halides in our tests, it missed measured formation enthalpies by 0.07 eV per atom and volumes by 1% on average. Its competing phases and elements may have used one too. Put on one zero, their energies agreed within 0.13 meV per atom in nine of ten, but about one magnetic run in fifty ended in another state."}, "notes": ["A learned potential took the relaxation's first steps, and DFT finished it. No distortion of lower symmetry was looked for, except any that an order of spins or orbitals brings, so the crystal may be unstable against one.", "The values with spin–orbit coupling rest on a further run, with no atom moved. All the others leave it out. In our tests on six compounds, our DFT code and VASP differed by 0.01 eV per atom on average in the coupling's effect on the formation energy.", "The hull is built from a list of measured and predicted phases of these elements, in the same method. Most of those were relaxed by a learned potential and then loosely by DFT, which in a few left the potential's cell as it was.", "In our tests the cohesive energies of 22 transition metals missed by 0.4 eV per atom on average, and a compound carries its elements' errors in proportion.", "Without spin–orbit coupling, which lowers free atoms of Tl, Pb, Bi and Po, the cohesive energy is too high.", "A label such as Tl1 counts that element's sites, in the structure's order.", "The formation energy is relative to hcp Tl, bcc W and O₂ molecules.", "A real form can lie above another if it is made at high pressure or temperature. DFT can also misrank two forms, as r²SCAN puts rutile above anatase, and hcp Co above bcc.", "In a wide-gap oxide of Ti, V, Nb, Ta, Mo or W, the gap in r²SCAN is typically 0 to 15% below the measured edge of absorption, by our tests.", "With spin–orbit coupling a gap in r²SCAN is usually too narrow, so it needn't be nearer the real one than the gap without."], "caution": "Some of these results are doubtful; see the notes after them.", "values": {"formation_energy_eV_per_atom": -1.751, "energy_above_hull_meV_per_atom": 10, "cohesive_energy_eV_per_atom": 5.11, "band_gap_eV": 3.58, "gap_is_direct": false, "least_direct_gap_eV": 3.78, "density_g_per_cm3": 7.79, "volume_Å3_per_atom": 20.0, "magnetic_order": "none", "formation_energy_with_spin_orbit_eV_per_atom": -1.691, "band_gap_with_spin_orbit_eV": 3.37, "least_direct_gap_with_spin_orbit_eV": 3.57, "dimensions_of_bonding": 3, "is_polar": false, "nearest_neighbours_Å": {"W–O": 1.78, "Tl–O": 2.4}, "neighbours": {"Tl1": "6 O at 2.80 Å", "Tl2": "6 O at 2.88 Å", "Tl3": "1 O at 2.40 Å [6 more O at 3.16 Å]", "W": "4 O (3 at 1.78 and 1 at 1.79 Å) [WO₄ tetrahedron]", "O1": "1 W at 1.79 Å and 1 Tl at 2.40 Å (W–O–Tl 180°)", "O2": "1 W at 1.78 Å and 2 Tl at 2.80 and 2.88 Å"}, "shortest_distances_of_other_pairs_Å": {"Tl–W": 3.77, "Tl–Tl": 3.9}, "lowest_mixture_of_other_formulas": [{"formula": "Tl2W2O7", "space_group": "P2_1/c", "share_of_atoms": 0.629, "formation_energy_eV_per_atom": -1.999, "structure_is_by_analogy": true}, {"formula": "Tl6WO6", "space_group": "R-3", "share_of_atoms": 0.371, "formation_energy_eV_per_atom": -1.264, "structure_is_by_analogy": true}], "energy_above_that_mixture_meV_per_atom": -26}, "measured": ["Measured on Tl2WO4 (hexagonal): density 7.854 g/cm³.", "Measured on Tl2WO4 (phase not stated): formation enthalpy -1159 kJ/mol, or -1.716 eV/atom (298 K).", "Measured on Tl2WO4 (phase not stated): formation enthalpy -1159 kJ/mol (298 K)."], "structure": {"cell": {"a": 6.226, "c": 8.34}, "sites": [["Tl", "1a", 0, 0, 0], ["Tl", "1b", 0, 0, 0.5], ["Tl", "2d", "1/3", "2/3", 0.1805], ["W", "2d", "1/3", "2/3", 0.6826], ["O", "2d", "1/3", "2/3", 0.4683], ["O", "6i", 0.1786, 0.8214, 0.7566]], "relaxed_in": "r²SCAN", "before_relaxation": {"source": "a calculated one from the Materials Project", "space_group": "P-3m1", "cell": {"a": 6.225, "c": 8.339}, "sites": [["Tl", "1a", 0, 0, 0], ["Tl", "1b", 0, 0, 0.5], ["Tl", "2d", "1/3", "2/3", 0.1793], ["W", "2d", "1/3", "2/3", 0.683], ["O", "2d", "1/3", "2/3", 0.4676], ["O", "6i", 0.1777, 0.8223, 0.7575]]}}, "notes_on_the_results": {"notes": ["In a separate calculation of its elastic constants at 0 K, a strain lowered the structure's energy, so it came out mechanically unstable. These values are for it undistorted.", "The crystal lies 10 meV per atom above another structure of this formula, one built by analogy with a form of Tl₂MoO₄, in space group C2. That structure has a formation energy of −1.761 eV per atom and 19.7 Å³ per atom, and is listed with 14 atoms in its primitive cell. On its own mesh of k-points, that structure's gap is 3.7 eV in r²SCAN.", "The relaxed crystal is itself among the listed phases, one from the Materials Project, and the Materials Project or the COD lists a sample in its space group.", "No moments survive from a start with parallel spins.", "The band gap is indirect, from K to a point near k = (0.25, 0.25, 0.5). The least direct gap lies at a point near k = (0.22, 0.31, 0.2). Here k is in the reciprocal axes of the conventional cell."]}, "run_times": {"relaxation_and_ground_state": ["Our DFT code, r²SCAN single point, 2 runs (14 atoms, 36 k-points): 6 s and 12 s (spin-polarised) on 4 vCPUs (AMD EPYC).", "Our DFT code, r²SCAN relaxation (14 atoms, 36 k-points, 7 steps): 19 s on 4 vCPUs (AMD EPYC).", "Our DFT code, r²SCAN relaxation (14 atoms, 144 k-points, 2 steps): 6 s on 16 vCPUs (AMD EPYC).", "Our DFT code, r²SCAN single point with band energies (14 atoms, 36 k-points, bands at 48 k-points): 19 s on 4 vCPUs (AMD EPYC).", "Our DFT code, r²SCAN single point with band energies (14 atoms, 36 k-points, bands at 64 k-points): 7 s on 16 vCPUs (AMD EPYC).", "Our DFT code, r²SCAN+SOC single point with band energies, 2 runs (14 atoms, 36 k-points): 10 s (bands at 10 k-points) and 11 s (with a search for the band edges over many further k-points) on 16 vCPUs (AMD EPYC).", "Together these used 13 vCPU-minutes."]}}